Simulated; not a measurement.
{"formula": "Cs2ReClF5", "space_group": "I4mm", "property": "Bader charges", "method": {"name": "r²SCAN, with Bader's analysis of the density", "program": "our DFT code", "known_error": "In our tests on over 100 crystals, our DFT code's and VASP's mean charges of an element differed by 0.01 e in the median, and by about 0.3 e at most, in perchlorates, where our DFT code's match a calculation with all the electrons."}, "notes": ["A Bader charge is not an oxidation state: in a salt it's usually smaller, and in an alloy it also counts how the atoms share the space.", "Our own script averages the atoms' charges, and gives any maximum of the density on a bond between two like atoms of a non-metal or metalloid to those atoms.", "The values leave out spin–orbit coupling.", "The remaining notes are on the crystal's structure and ground state.", "With spin–orbit coupling a gap in r²SCAN is usually too narrow, so it needn't be nearer the real one than the gap without.", "The magnetic orders were compared without spin–orbit coupling, which is strong on Re, and can change which is lowest.", "r²SCAN can choose the wrong magnetic order, or give one to a crystal that really has none."], "caution": "The crystal's structure or ground state is in some doubt; see the notes after the results.", "structure": {"cell": {"a": 6.872, "c": 8.625}, "sites": [["Cs", "4b", 0, 0.5, 0], ["Re", "2a", 0, 0, 0.2428], ["Cl", "2a", 0, 0, 0.9689], ["F", "2a", 0, 0, 0.4688], ["F", "8c", 0.202, 0.202, 0.2479]], "relaxed_in": "r²SCAN", "starting_structure": "a calculated one from the Alexandria database"}, "values": {"mean_charges_e": {"Cs": 0.93, "Re": 2.39, "Cl": -0.62, "F": -0.72}, "mean_basin_volumes_Å3": {"Cs": 36.2, "Re": 11.7, "Cl": 29.4, "F": 16.7}}, "ground_state": {"method": "r²SCAN", "program": "our DFT code", "energy_above_hull_meV_per_atom": 25, "magnetic_order": "antiferromagnetic"}, "notes_on_the_results": {"notes": ["The basins leave out 3% of the cell, where the density is under 0.001 electrons per bohr³.", "The remaining notes are on the crystal's structure and ground state.", "Without a U, the gap in r²SCAN of a compound with moments on an open d shell can be several times too narrow."]}, "run_times": {"this_property": ["Our DFT code, r²SCAN single point with Bader charges (18 atoms, 96 k-points, spin-polarised): 13 s on 16 vCPUs (AMD EPYC)."]}}